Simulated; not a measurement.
{"formula": "CuNpBr6", "space_group": "C2", "property": "effective masses", "method": {"name": "r²SCAN+rVV10 without spin–orbit coupling or phonons, as the bare bands' conductivity masses, averaged over each edge's carriers at 300 K", "program": "The DFT code and BoltzTraP2 26.3.1"}, "notes": ["A carrier's mass is the harmonic mean over directions.", "The distance to the next band is the least at one k-point, among the states within 0.1 eV of the edge.", "The masses are averaged over magnetic domains.", "The moments are held in their order, which a real crystal may have lost at 300 K. Another order, even of nearly the same energy, can halve or double a heavy mass.", "In reality an actinide's 5f bands are much changed by spin–orbit coupling and by correlation, which are left out, so the figures for any edge that is made of them are only a rough guide.", "The remaining notes are on the crystal's structure and ground state.", "r²SCAN binds monovalent Cu in halides too weakly against divalent Cu and the metal, by 0.3 to 0.5 eV for each Cu atom in our tests against measurement. So it makes the real CuCl, CuBr and CuI unstable, and halides with less Cu too stable.", "A partly filled 5f shell has several states in r²SCAN, and a calculation can end in one that is up to 0.1 eV per atom above the lowest, with another gap and another ranking of the magnetic orders.", "The ground state's moments on neptunium are the spins alone, without the orbital moments that spin–orbit coupling brings. The real moments on neptunium, and their order, may be quite different, or they may vanish.", "r²SCAN puts the filled 5f levels of neptunium too high and the empty ones too low, so the real gap may be much wider than r²SCAN's, as it was by 1.5 to 2 eV in our tests of three dioxides.", "r²SCAN+rVV10 can choose the wrong magnetic order, or give one to a crystal that really has none."], "caution": "Some of these results are doubtful; see the notes after them.", "structure": {"cell": {"a": 6.656, "b": 11.799, "c": 6.666, "beta": 103.1}, "sites": [["Cu", "2a", 0, 0, 0], ["Np", "2b", 0, 0.1044, 0.5], ["Br", "4c", 0.2089, 0.9375, 0.7725], ["Br", "4c", 0.2264, 0.2615, 0.7379], ["Br", "4c", 0.2188, 0.5863, 0.7517]], "relaxed_in": "r²SCAN+rVV10", "starting_structure": "a calculated one, made by putting other elements into a structure from the Materials Project or the Crystallography Open Database and relaxing it with the learned potential PET-OMat"}, "values": {"electron_mass_mₑ": 9.2, "electron_masses_by_direction_mₑ": {"at 3° from c": 4.1, "along b": 19, "at 3° from the normal to the bc plane": 30}, "electron_density_of_states_mass_mₑ": 6.1, "effective_density_of_conduction_states_at_300_K_per_cm3": 3.7e+20, "distance_to_the_next_conduction_band_of_its_spin_eV": 1.15, "hole_mass_mₑ": 17, "hole_masses_by_direction_mₑ": {"along b": 12, "at 15° from c": 17, "at 15° from the normal to the bc plane": 34}, "hole_density_of_states_mass_mₑ": 9.0, "effective_density_of_valence_states_at_300_K_per_cm3": 6.7e+20, "distance_to_the_next_valence_band_of_its_spin_eV": 0.0}, "ground_state": {"method": "r²SCAN+rVV10", "program": "dft", "energy_above_hull_meV_per_atom": 31, "magnetic_order": "antiferromagnetic"}, "notes_on_the_results": {"notes": ["The gap of these bands, 0.32 eV, is well under HSE06's, 1.59, so their edges may be other states than the real ones, or have other shapes.", "The real crystal may be a metal, without these band edges.", "The magnetic cell is twice as large as the crystal's primitive cell. That folds the bands, so the next band can be the same one, brought from another wavevector.", "The remaining notes are on the crystal's structure and ground state.", "The crystal's relaxation moved far from the starting structure."], "on_the_method": {"known_error": "We have no test on magnets or on bands as narrow as its electrons' and holes', whose masses depend strongly on the functional, and whose real carriers often hop as small polarons."}}, "run_times": {"this_property": ["r²SCAN+rVV10 single point with band energies, 4 runs (16 atoms, 90 k-points, spin-polarised): from 9.7 min (bands at 55 k-points) to 28 min (bands at 299 k-points) on 16 vCPUs, summing to 66 min.", "BoltzTraP2, band interpolation and Boltzmann transport (16 atoms, 10 bands, 314 irreducible k-points): 5 s on 4 vCPUs (AMD EPYC).", "Together these used 17 vCPU-hours."]}}